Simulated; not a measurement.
{"material": "amorphous Sb₃₈Ge₂₄Se₃₈", "family": "infrared chalcogenide glasses", "design": {"base": "Se", "second": "Ge", "second_percent": 24, "third": "Sb", "third_percent": 38, "fourth": null, "fourth_percent": 0}, "nominal_atomic_percent": {"Ge": 24.0, "Sb": 38.0, "Se": 38.0}, "method": "One cell of this glass, which learned potentials quenched from the melt and DFT then relaxed. One cell's values scatter about the glass's. The melts were cooled under a load, which was chosen to bring six trial glasses near their measured densities. So fast a quench leaves more disorder than a real glass has, and the composition may really crystallise or unmix. The cells were relaxed in r²SCAN+rVV10 at one k-point, without spin, first by VASP and then more tightly by our DFT code, which moved this cell's atoms by up to 0.05 Å. The density, the neighbours, the spectrum and HSE06's levels are our DFT code's, of the cells as it left them. The moduli, the formation energy and any dielectric constant are VASP's, of the cells as VASP had left them. A cell counts as relaxed if no force is over 0.15 eV/Å. A learned potential proposes how the ions follow a strain or a field, and directions in which it slides are pinned. That can leave one cell's modulus a fifth too high. The moduli are Voigt's averages, an upper bound. Neighbours are counted within 0.4 Å of the sum of their covalent radii but not across four-membered rings, and their means are over the atoms. The mean bond length averages each kind of bond's median. The formation energy is from the elements' crystals and molecules, whose runs had their own cutoff and k-meshes, with no correction. The electrons' responses are plain r²SCAN's. The spectrum is our DFT code's, of independent electrons on a 2×2×2 mesh, with the empty bands raised by HSE06's shift. Tauc's line is fitted where α is 100,000 to 400,000 per cm. The index is at 1550 nm, from that spectrum alone. The index leaves out the defects' absorption, below the Tauc gap or under 0.25 eV in r²SCAN. A nearly gapless cell's index can be a fifth from the others'. In plain r²SCAN this cell's gap is 0.34 eV at Γ, but 0.02 eV on the spectrum's mesh, so a gap at Γ overstates its band gap.", "check_against_measurements": {"summary": "Against measurements on chalcogenide films and glasses, this method's mean error, and its root-mean-square error in a change, were: density 3% low and 4% (32 cases, and 1 with no value); Young's modulus 14% low and 20% (32 cases); index 7% high and 11% (18 cases); dielectric constant κ 4% high and 24% (8 cases, and 2 with no value); Tauc gap 22% low and 29% (27 cases). Over amorphous materials of all sorts, they were 1% high and 2% for 50 bond lengths, and 1% high and 13% for 53 coordination numbers. Between like materials the Tauc gap did no better than predicting no change. There were too few cases to judge dielectric constant κ. No formation energy or thermal conductivity was compared. The check didn't have our DFT code's relaxation, spectra and levels, so the errors with those are untested.", "properties": {"density": {"bar": "met", "least_change_taken_as_resolved": "10%"}, "Young's modulus": {"bar": "missed, with an error in a change of 20%, against a bar of 13% and 44% for predicting no change", "least_change_taken_as_resolved": "22%"}, "refractive index": {"bar": "missed, with an error in a change of 11%, against a bar of 3.5% and 22% for predicting no change", "least_change_taken_as_resolved": "13%"}, "mean bond length": {"bar": "missed, with an error in a change of 2.7% among films, against a bar of 2% and 22% for predicting no change", "least_change_taken_as_resolved": "4%"}, "mean coordination number": {"bar": "missed, with an error in a change of 13% (15% among films), against a bar of 10% and 69% for predicting no change", "least_change_taken_as_resolved": "17%"}}, "failed": {"Tauc gap, between like materials": "an error in a change of 29%, against a bar of 9% and 24% for predicting no change"}}, "atoms_in_the_cell": {"Ge": 24, "Sb": 38, "Se": 38}, "density_g_per_cm3": 5.307, "youngs_modulus_gpa": null, "mean_coordination": 2.96, "mean_bond_length_angstrom": 2.622, "formation_energy_ev_per_atom": -0.046, "refractive_index": 4.283, "bulk_modulus_gpa": null, "shear_modulus_gpa": null, "hse06_gap_between_levels_at_gamma_ev": 0.444, "failures": ["It gave no response to a field. As VASP had left it, its gap in r²SCAN is under 0.25 eV, which is too narrow for a finite field."], "structure_from_the_learned_potential": {"cubic_cell_side_angstrom": 14.286, "positions_angstrom": {"Ge": [[6.117, 0.343, 8.629], [1.763, 0.42, 4.739], [8.066, 9.205, 11.156], [7.192, 6.74, 8.869], [4.029, 7.172, 1.441], [11.187, 11.226, 1.149], [2.295, 10.311, 0.581], [3.306, 5.798, 8.007], [4.187, 13.791, 0.606], [1.713, 3.448, 3.537], [12.5, 13.73, 8.994], [9.248, 6.254, 5.032], [2.136, 8.534, 2.32], [8.963, 1.624, 6.518], [13.134, 2.477, 9.687], [10.868, 0.538, 14.282], [2.405, 3.245, 9.542], [7.93, 13.281, 1.87], [6.619, 8.262, 6.839], [10.513, 6.819, 10.546], [13.072, 3.298, 0.861], [2.856, 12.255, 1.961], [9.214, 9.719, 1.213], [1.462, 7.886, 9.938]], "Sb": [[4.505, 5.087, 5.675], [5.198, 4.87, 2.165], [1.096, 0.575, 12.246], [14.13, 7.894, 6.154], [11.991, 9.467, 5.182], [11.975, 4.138, 7.886], [3.561, 0.434, 10.8], [6.917, 0.701, 12.847], [2.83, 1.704, 0.049], [9.85, 2.446, 12.719], [10.661, 12.421, 13.119], [7.979, 11.67, 14.061], [2.24, 9.692, 4.739], [3.699, 13.335, 8.285], [6.242, 14.276, 4.862], [0.262, 10.226, 13.159], [0.115, 6.865, 1.773], [6.383, 4.907, 13.825], [0.479, 7.28, 13.18], [4.873, 2.743, 12.549], [10.01, 0.508, 2.495], [9.0, 7.838, 13.545], [3.087, 1.698, 7.263], [10.263, 5.475, 0.928], [9.178, 3.431, 8.618], [4.973, 12.851, 12.527], [11.393, 12.823, 6.704], [5.565, 10.855, 9.549], [1.303, 4.225, 1.027], [7.356, 9.019, 3.12], [4.218, 9.716, 13.136], [0.911, 11.357, 8.769], [7.81, 6.186, 2.727], [11.772, 7.805, 2.839], [11.909, 5.736, 4.834], [11.331, 3.597, 2.921], [14.068, 11.185, 3.955], [11.964, 4.409, 13.019]], "Se": [[0.059, 0.876, 8.381], [7.712, 0.811, 10.369], [8.94, 5.251, 11.145], [2.197, 5.565, 4.561], [13.356, 12.066, 10.441], [7.726, 2.112, 4.488], [8.11, 5.122, 6.884], [8.433, 3.5, 0.515], [11.202, 0.974, 5.847], [6.045, 0.532, 1.788], [0.609, 3.07, 11.433], [7.841, 13.745, 7.091], [4.05, 11.474, 3.822], [2.189, 10.147, 10.941], [5.847, 8.403, 10.519], [13.271, 10.11, 1.295], [3.167, 7.046, 13.371], [11.324, 8.146, 12.384], [12.471, 6.191, 9.411], [3.53, 1.945, 3.66], [9.261, 8.337, 9.129], [4.083, 4.897, 10.103], [7.942, 11.506, 10.413], [3.129, 8.145, 8.15], [5.559, 2.425, 7.595], [11.32, 12.61, 3.092], [8.787, 8.607, 5.591], [5.862, 8.605, 0.702], [0.948, 13.512, 2.589], [1.109, 4.811, 8.134], [11.423, 0.981, 10.514], [5.966, 10.571, 7.0], [13.851, 9.066, 8.524], [0.016, 2.219, 4.609], [5.089, 7.575, 5.094], [7.626, 12.244, 3.993], [13.197, 0.942, 0.414], [14.001, 12.608, 6.272]]}}, "structure_relaxed_by_dft": {"cubic_cell_side_angstrom": 14.313, "positions_angstrom": {"Ge": [[5.816, 0.515, 8.404], [1.847, 0.431, 4.669], [8.823, 9.827, 11.028], [7.316, 7.211, 8.934], [3.942, 7.055, 1.369], [11.272, 11.19, 1.213], [2.273, 10.182, 0.51], [3.603, 5.822, 8.001], [4.113, 13.669, 0.536], [1.709, 3.484, 3.531], [12.222, 13.771, 9.095], [9.422, 6.303, 5.18], [1.977, 8.384, 2.189], [8.828, 1.774, 6.43], [12.485, 2.473, 10.369], [10.867, 0.507, 0.054], [2.538, 3.288, 9.605], [7.899, 13.269, 1.78], [6.754, 8.541, 6.784], [10.713, 6.842, 10.409], [13.057, 3.281, 0.949], [2.842, 12.103, 1.914], [9.321, 9.643, 1.181], [1.84, 7.939, 10.132]], "Sb": [[4.695, 5.224, 5.56], [5.038, 4.784, 2.084], [0.934, 0.692, 12.138], [14.137, 7.669, 6.516], [12.19, 9.475, 5.738], [11.882, 3.846, 8.024], [3.474, 0.319, 10.901], [6.746, 0.666, 12.707], [2.629, 1.518, 0.101], [9.7, 2.448, 12.955], [10.726, 12.392, 13.21], [8.085, 11.566, 14.032], [2.128, 9.557, 4.625], [3.535, 13.314, 8.392], [6.184, 14.205, 4.762], [0.21, 10.181, 13.183], [14.188, 6.818, 1.513], [6.462, 4.604, 13.941], [0.411, 7.257, 12.979], [4.649, 2.688, 12.71], [9.956, 0.496, 2.553], [9.297, 7.758, 13.617], [2.53, 1.544, 7.42], [10.575, 5.906, 1.229], [9.057, 3.63, 8.653], [4.931, 12.731, 12.495], [11.446, 12.951, 6.678], [6.322, 11.499, 9.358], [1.245, 4.258, 1.03], [7.48, 8.722, 3.03], [4.21, 9.536, 13.106], [0.719, 11.326, 8.925], [8.07, 5.839, 2.854], [12.003, 7.874, 3.348], [12.129, 5.575, 5.107], [11.378, 3.619, 3.069], [14.026, 11.229, 4.148], [11.772, 4.411, 13.234]], "Se": [[14.064, 0.964, 9.062], [7.042, 1.472, 10.196], [9.056, 5.298, 10.948], [2.274, 5.569, 4.609], [12.978, 11.883, 10.385], [7.613, 2.028, 4.286], [7.974, 5.371, 7.004], [8.268, 3.083, 0.74], [11.15, 1.126, 5.938], [5.973, 0.45, 1.609], [1.043, 3.261, 11.518], [7.707, 13.913, 7.011], [3.981, 11.218, 3.784], [2.225, 10.33, 10.993], [6.398, 9.206, 10.54], [13.432, 10.205, 1.394], [3.144, 7.006, 13.242], [11.558, 8.123, 12.285], [12.63, 5.947, 9.383], [3.531, 1.993, 3.592], [9.606, 8.423, 8.955], [4.481, 4.715, 9.954], [8.809, 11.965, 9.763], [3.51, 8.171, 8.32], [5.01, 2.261, 6.966], [11.314, 12.637, 3.124], [8.881, 8.742, 5.465], [5.842, 8.386, 0.623], [0.98, 13.393, 2.627], [1.393, 4.889, 8.139], [10.603, 0.722, 10.24], [5.995, 10.801, 6.869], [14.047, 8.846, 8.902], [0.03, 2.137, 4.518], [5.178, 7.761, 5.085], [7.51, 12.135, 3.833], [13.197, 0.932, 0.444], [14.045, 12.908, 6.306]]}}, "structure_as_vasp_had_left_it": {"cubic_cell_side_angstrom": 14.316, "positions_angstrom": {"Ge": [[5.818, 0.511, 8.403], [1.836, 0.431, 4.675], [8.851, 9.841, 11.028], [7.309, 7.219, 8.951], [3.95, 7.053, 1.372], [11.277, 11.184, 1.221], [2.282, 10.179, 0.515], [3.61, 5.822, 8.006], [4.117, 13.675, 0.545], [1.707, 3.488, 3.531], [12.226, 13.781, 9.096], [9.414, 6.309, 5.191], [1.977, 8.377, 2.192], [8.828, 1.776, 6.43], [12.478, 2.48, 10.379], [10.869, 0.502, 0.053], [2.542, 3.284, 9.607], [7.909, 13.273, 1.774], [6.748, 8.548, 6.794], [10.714, 6.84, 10.411], [13.06, 3.281, 0.94], [2.85, 12.103, 1.928], [9.321, 9.637, 1.186], [1.834, 7.939, 10.138]], "Sb": [[4.704, 5.22, 5.56], [5.054, 4.777, 2.089], [0.921, 0.692, 12.139], [14.128, 7.674, 6.518], [12.169, 9.482, 5.746], [11.88, 3.843, 8.026], [3.474, 0.319, 10.91], [6.756, 0.661, 12.71], [2.622, 1.516, 0.106], [9.696, 2.442, 12.946], [10.744, 12.384, 13.21], [8.091, 11.564, 14.024], [2.128, 9.542, 4.64], [3.525, 13.304, 8.403], [6.181, 14.211, 4.753], [0.218, 10.183, 13.181], [14.181, 6.811, 1.51], [6.471, 4.619, 13.932], [0.412, 7.251, 12.974], [4.653, 2.689, 12.715], [9.966, 0.503, 2.562], [9.28, 7.755, 13.614], [2.523, 1.534, 7.419], [10.58, 5.906, 1.206], [9.046, 3.624, 8.657], [4.93, 12.723, 12.504], [11.448, 12.953, 6.677], [6.345, 11.518, 9.361], [1.25, 4.256, 1.024], [7.464, 8.732, 3.034], [4.21, 9.533, 13.094], [0.72, 11.333, 8.905], [8.075, 5.848, 2.855], [11.999, 7.876, 3.343], [12.127, 5.573, 5.11], [11.37, 3.618, 3.061], [14.028, 11.225, 4.148], [11.785, 4.405, 13.212]], "Se": [[14.069, 0.974, 9.069], [7.022, 1.496, 10.197], [9.049, 5.296, 10.947], [2.274, 5.57, 4.614], [12.989, 11.893, 10.386], [7.621, 2.03, 4.281], [7.955, 5.374, 7.013], [8.295, 3.121, 0.741], [11.154, 1.131, 5.936], [5.986, 0.463, 1.601], [1.051, 3.267, 11.528], [7.708, 13.914, 7.003], [3.976, 11.222, 3.809], [2.221, 10.335, 11.002], [6.412, 9.229, 10.552], [13.443, 10.204, 1.403], [3.147, 6.997, 13.245], [11.556, 8.122, 12.29], [12.637, 5.945, 9.387], [3.528, 1.988, 3.591], [9.611, 8.42, 8.953], [4.49, 4.709, 9.958], [8.845, 11.966, 9.729], [3.512, 8.174, 8.327], [5.004, 2.252, 6.954], [11.324, 12.638, 3.132], [8.873, 8.753, 5.474], [5.851, 8.383, 0.619], [0.972, 13.382, 2.633], [1.399, 4.886, 8.138], [10.595, 0.733, 10.232], [5.982, 10.81, 6.876], [14.038, 8.85, 8.912], [0.022, 2.143, 4.518], [5.175, 7.764, 5.086], [7.509, 12.134, 3.826], [13.202, 0.925, 0.447], [14.056, 12.912, 6.317]]}}, "notes_on_the_results": {"why_null": "Values of youngs_modulus_gpa, bulk_modulus_gpa and shear_modulus_gpa that aren't known to be sound are left out."}, "run_times": ["melt and quench on a learned NEP in LAMMPS, and an anneal on PET-MAD-S 1.6, 6 runs (100 atoms): 1,178 to 1,282 s each on 4 vCPUs (AMD EPYC).", "r²SCAN+rVV10 relaxation in our DFT code, 6 runs (100 atoms): 87 to 258 s each on 8 vCPUs (AMD EPYC, Intel Xeon).", "r²SCAN optical spectrum and HSE06 levels in our DFT code, 6 runs (100 atoms): 110 to 277 s each on 16 vCPUs (AMD EPYC, Intel Xeon)."]}